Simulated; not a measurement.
{"formula": "Ra2CdSb2", "space_group": "Ibam", "property": "Mössbauer parameters", "of": {"nucleus": "121Sb"}, "method": {"name": "r²SCAN+rVV10", "program": "dft", "known_error": "In our tests its isomer shifts missed 16 measured ones by 0.5 mm/s on average, and its quadrupole couplings missed 83 measured ones of various elements, three of them Sb's, by 10% in the median."}, "notes": ["The parameters are for atoms at rest. Velocities are for the γ ray of 37.13 keV. The coupling is eQVzz, for the ground level's tabulated quadrupole moment Q of −543 mb (Stone, IAEA, INDC(NDS)-0833, 2021).", "The isomer shift is against InSb, from the density at the nucleus by a straight line that is fitted to the measured shifts of 16 sites. In our tests that line put InSb itself at +0.47 mm/s, and not at zero. How well it ranks similar crystals hasn't been tested.", "Spin–orbit coupling is left out, which can move the gradients at and beside Sb. In our tests it moved some heavy elements' by next to nothing, and Bi's in Bi₂Se₃ by over half.", "The remaining notes are on the crystal's structure and ground state.", "Nearly all the compounds of Ra from which the hull is built are copies of like elements' compounds, so a missing competing phase is likelier than usual.", "Without spin–orbit coupling, a narrow gap in r²SCAN+rVV10 of a compound of Sb, Te, Hg or Tl can be too wide as well as too narrow.", "With spin–orbit coupling a gap in r²SCAN+rVV10 is usually too narrow, so it needn't be nearer the real one than the gap without."], "values": {"sites": {"Sb": {"isomer_shift_mm_per_s": 0.83, "quadrupole_coupling_mm_per_s": 6.55, "Vzz_1e21_V_per_m2": -14.9, "asymmetry": 0.31, "Vzz_axis": "at 90° to its shortest bond (to Cd)"}}}, "structure": {"cell": {"a": 7.516, "b": 14.709, "c": 7.26}, "sites": [["Ra", "8j", 0.1975, 0.3613, 0], ["Cd", "4a", 0, 0, 0.25], ["Sb", "8j", 0.212, 0.113, 0]], "relaxed_in": "r²SCAN+rVV10", "starting_structure": "a guess, made by putting other elements into another crystal's structure, with its cell estimated from like compounds, by learned potentials and a fit to DFT's volumes"}, "ground_state": {"method": "r²SCAN+rVV10", "program": "dft", "energy_above_hull_meV_per_atom": 0, "magnetic_order": "none"}, "notes_on_the_results": {"notes": ["By Löwdin's projections, Sb's valence shell holds 1.57 s and 4.12 p electrons, of which the p orbital along the axis of Vzz holds 1.44 electrons, and the two across it 1.34 each on average. These counts move charge from anions to cations, so they compare only between sites with like neighbours, and to about 0.03 electron. In our tests an imbalance of under 0.2 electron followed the gradient poorly. In a few test crystals an s electron was worth about −19 mm/s of shift, and a p electron +1."]}, "run_times": {"this_property": ["r²SCAN+rVV10 single point with electric field gradients (10 atoms, 96 k-points): 83 s on 4 vCPUs (Intel Xeon).", "r²SCAN+rVV10 single point (10 atoms, 96 k-points): 91 s on 4 vCPUs (Intel Xeon).", "Together these used 12 vCPU-minutes."]}}